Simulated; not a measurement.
{"series": "MoOBr* → MoO* + Br*, on the clean faces of conductors", "what_changes": "the face", "about": "These values are gathered from the members' own records, and the series may have further members that aren't given here. A pair of members is compared in the methods that have both. The methods disagree on it if two put it in opposite orders, each by more than any stated margin, and it's otherwise too close to tell if one is within that margin. Signs are counted likewise. A percentage is null where the mean size is within the margin. Agreement between methods doesn't show that they're right.", "quantities": [{"quantity": "the reaction's energy, in eV", "methods_and_checks": ["Plane-wave PAW DFT. rev-vdW-DF2 made the structures and vibrations, from starts that learned potentials proposed, and r²SCAN+rVV10, optB88-vdW and RPBE are single points on those structures. optB88-vdW is close kin to rev-vdW-DF2, so their agreement shows little, and RPBE has no dispersion, so it binds large fragments too weakly. A star marks what is adsorbed. Each fragment is alone in its cell on a clean face, where a film that grows is crowded and rough. Energies are electronic, with no zero-point energy unless they say so. Against 9 binding energies of H, O and small molecules on Ru, Rh and Ir, derived from measurements, the mean absolute error was 0.33 eV (29% of the mean size) in rev-vdW-DF2, 0.49 (43%) in r²SCAN+rVV10, 0.33 (29%) in optB88-vdW and 0.29 (25%) in RPBE. In rev-vdW-DF2, all of them were too strong. RPBE's error is mostly that of NH₃ and two alkanes, which it binds too weakly or not at all. In rev-vdW-DF2, 7 differences between them of over 0.2 eV (0.61 on average) were 25% off, and 100% had the right sign. So rev-vdW-DF2 missed our pass mark (0.2 eV and 25%, with differences under 50% off and 85% right in sign). Trends between faces are barely tested. No measured case had a halogen, a precursor or a large ligand, or was on Mo or a compound. In all 26 whole reactions that were checked against tabulated enthalpies (of metal halides, carbonyls and RuO₄), all four methods put the way from the gaseous precursor to the film too far uphill, by a mean 1.6 to 1.9 eV a molecule (47% to 57% of the mean size). Their spread doesn't show this error, and how it's shared among the steps is unknown."], "members": [{"member": "Mo(110)", "rev-vdW-DF2": 0.12, "r²SCAN+rVV10": 0.09, "optB88-vdW": 0.14, "RPBE": 0.2}, {"member": "Mo(111)", "rev-vdW-DF2": -0.07, "r²SCAN+rVV10": -0.08, "optB88-vdW": -0.07, "RPBE": -0.15}, {"member": "Mo(321)", "rev-vdW-DF2": -0.34, "r²SCAN+rVV10": -0.39, "optB88-vdW": -0.37, "RPBE": -0.47}, {"member": "Mo₃Si(110)", "rev-vdW-DF2": 0.54, "r²SCAN+rVV10": 0.69, "optB88-vdW": 0.56, "RPBE": 0.56}, {"member": "Mo₅Si₃(110)", "rev-vdW-DF2": 0.21, "r²SCAN+rVV10": 0.28, "optB88-vdW": 0.18, "RPBE": -0.16}, {"member": "hexagonal MoSi₂(10-11)", "note": "Br* moves an atom of the slab by 0.8 Å, so it doesn't simply lie on the face as that was cut.", "rev-vdW-DF2": 0.31, "r²SCAN+rVV10": 0.27, "optB88-vdW": 0.31, "RPBE": 0.36}, {"member": "tetragonal MoSi₂(110)", "rev-vdW-DF2": 1.22, "r²SCAN+rVV10": 1.37, "optB88-vdW": 1.2, "RPBE": 1.19}, {"member": "tetragonal MoSi₂(112)", "rev-vdW-DF2": 0.2, "r²SCAN+rVV10": 0.23, "optB88-vdW": 0.22, "RPBE": 0.08}, {"member": "β-Mo₂N(001)", "rev-vdW-DF2": 0.67, "r²SCAN+rVV10": 0.8, "optB88-vdW": 0.68, "RPBE": 0.84}], "agreement": {"margin": 0.05, "all methods but RPBE": {"on_each_member's_sign": {"agree": 9, "disagree": 0}, "on_each_pair's_order": {"agree": 32, "disagree": 0, "too_close_to_tell": 4}}, "all methods": {"on_each_member's_sign": {"agree": 8, "disagree": 1}, "on_each_pair's_order": {"agree": 30, "disagree": 2, "too_close_to_tell": 4}}, "r²SCAN+rVV10 against rev-vdW-DF2": {"on_each_member's_sign": {"agree": 9, "disagree": 0}, "on_each_pair's_order": {"agree": 33, "disagree": 0, "too_close_to_tell": 3}, "mean_difference": 0.0444, "mean_absolute_difference_as_percent_of_the_mean_size": 17.9, "mean_absolute_difference_in_changes_between_members_as_percent_of_their_mean_size": 18.8}, "optB88-vdW against rev-vdW-DF2": {"on_each_member's_sign": {"agree": 9, "disagree": 0}, "on_each_pair's_order": {"agree": 34, "disagree": 0, "too_close_to_tell": 2}, "mean_difference": -0.00111, "mean_absolute_difference_as_percent_of_the_mean_size": 4.1, "mean_absolute_difference_in_changes_between_members_as_percent_of_their_mean_size": 4.7}, "RPBE against rev-vdW-DF2": {"on_each_member's_sign": {"agree": 8, "disagree": 1}, "on_each_pair's_order": {"agree": 32, "disagree": 2, "too_close_to_tell": 2}, "mean_difference": -0.0456, "mean_absolute_difference_as_percent_of_the_mean_size": 28.5, "mean_absolute_difference_in_changes_between_members_as_percent_of_their_mean_size": 34.3}}}, {"quantity": "the barrier, as the rise from the reactants to the highest of them, the top and the products, in eV", "methods_and_checks": ["Plane-wave PAW DFT. rev-vdW-DF2 made the structures and vibrations, from starts that learned potentials proposed, and r²SCAN+rVV10, optB88-vdW and RPBE are single points on those structures. optB88-vdW is close kin to rev-vdW-DF2, so their agreement shows little, and RPBE has no dispersion, so it binds large fragments too weakly. A star marks what is adsorbed. Each fragment is alone in its cell on a clean face, where a film that grows is crowded and rough. Energies are electronic, with no zero-point energy unless they say so. Against 15 barriers of small molecules on Ru, Rh, Ir and NiAl, derived from measurements (three are those of functionals that match molecular beams, one of them RPBE), the mean absolute error was 0.41 eV (46% of the mean size) in rev-vdW-DF2, 0.50 (55%) in r²SCAN+rVV10, 0.35 (39%) in optB88-vdW and 0.16 (18%) in RPBE. On average rev-vdW-DF2 put the 7 from the gas 0.56 eV (77%) too low, the 5 splittings on the surface 0.29 eV (31%) too low and the 3 recombinations 0.28 eV (22%) too high. In rev-vdW-DF2, 29 differences between them of over 0.2 eV (0.87 on average) were 58% off, and 86% had the right sign. So rev-vdW-DF2 missed our pass mark (0.2 eV and 25%, with differences under 50% off and 85% right in sign). RPBE met it. Trends between faces are barely tested. No measured case had a halogen, a precursor or a large ligand, or was on Mo or a silicide. In all 26 whole reactions that were checked against tabulated enthalpies (of metal halides, carbonyls and RuO₄), all four methods put the way from the gaseous precursor to the film too far uphill, by a mean 1.6 to 1.9 eV a molecule (47% to 57% of the mean size). Their spread doesn't show this error, and how it's shared among the steps is unknown."], "members": [{"member": "Mo(110)", "rev-vdW-DF2": 0.31, "r²SCAN+rVV10": 0.3, "optB88-vdW": 0.32, "RPBE": 0.36}, {"member": "Mo(111)", "note": "The Mo–Br distance is already 3.41 Å in the minimum before this saddle, which is past what counts as a bond.", "rev-vdW-DF2": 0.38, "r²SCAN+rVV10": 0.38, "optB88-vdW": 0.39, "RPBE": 0.43}, {"member": "Mo(321)", "rev-vdW-DF2": 0.04, "r²SCAN+rVV10": 0.02, "optB88-vdW": 0.04, "RPBE": 0.04}, {"member": "Mo₃Si(110)", "rev-vdW-DF2": 0.61, "r²SCAN+rVV10": 0.78, "optB88-vdW": 0.61, "RPBE": 0.66}, {"member": "Mo₅Si₃(110)", "rev-vdW-DF2": 1.19, "r²SCAN+rVV10": 1.36, "optB88-vdW": 1.18, "RPBE": 0.85}, {"member": "hexagonal MoSi₂(10-11)", "note": "Br* moves an atom of the slab by 0.8 Å, so it doesn't simply lie on the face as that was cut. The top moves an atom of the slab by 0.81 Å, so it doesn't simply lie on the face as that was cut.", "rev-vdW-DF2": 0.97, "r²SCAN+rVV10": 0.8, "optB88-vdW": 1.08, "RPBE": 0.78}, {"member": "tetragonal MoSi₂(110)", "rev-vdW-DF2": 1.76, "r²SCAN+rVV10": 1.89, "optB88-vdW": 1.77, "RPBE": 1.78}, {"member": "tetragonal MoSi₂(112)", "rev-vdW-DF2": 0.59, "r²SCAN+rVV10": 0.63, "optB88-vdW": 0.6, "RPBE": 0.55}, {"member": "β-Mo₂N(001)", "note": "On a rigid slab the saddle has no imaginary mode, so its lowest one is left out of the rates.", "rev-vdW-DF2": 0.74, "r²SCAN+rVV10": 0.83, "optB88-vdW": 0.73, "RPBE": 0.84}], "agreement": {"margin": 0.05, "all methods but RPBE": {"on_each_member's_sign": {"agree": 8, "disagree": 0, "too_close_to_tell": 1}, "on_each_pair's_order": {"agree": 32, "disagree": 0, "too_close_to_tell": 4}}, "all methods": {"on_each_member's_sign": {"agree": 8, "disagree": 0, "too_close_to_tell": 1}, "on_each_pair's_order": {"agree": 31, "disagree": 1, "too_close_to_tell": 4}}, "r²SCAN+rVV10 against rev-vdW-DF2": {"on_each_member's_sign": {"agree": 8, "disagree": 0, "too_close_to_tell": 1}, "on_each_pair's_order": {"agree": 32, "disagree": 0, "too_close_to_tell": 4}, "mean_difference": 0.0444, "mean_absolute_difference_as_percent_of_the_mean_size": 12.1, "mean_absolute_difference_in_changes_between_members_as_percent_of_their_mean_size": 21.2}, "optB88-vdW against rev-vdW-DF2": {"on_each_member's_sign": {"agree": 8, "disagree": 0, "too_close_to_tell": 1}, "on_each_pair's_order": {"agree": 35, "disagree": 0, "too_close_to_tell": 1}, "mean_difference": 0.0144, "mean_absolute_difference_as_percent_of_the_mean_size": 2.6, "mean_absolute_difference_in_changes_between_members_as_percent_of_their_mean_size": 5.3}, "RPBE against rev-vdW-DF2": {"on_each_member's_sign": {"agree": 8, "disagree": 0, "too_close_to_tell": 1}, "on_each_pair's_order": {"agree": 33, "disagree": 1, "too_close_to_tell": 2}, "mean_difference": -0.0333, "mean_absolute_difference_as_percent_of_the_mean_size": 12.7, "mean_absolute_difference_in_changes_between_members_as_percent_of_their_mean_size": 25.0}}}]}